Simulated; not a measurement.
{"subject": "Diffusion of one Ru adatom on monolayer WS₂", "series": ["Adatoms on monolayer WS₂, in which the adatom changes", "Ru adatoms on free-standing monolayers, in which the monolayer changes"], "substrate": "The cell has W₁₆S₃₂ and one adatom, in 12.68 × 12.68 Å at 60°, and is 18.6 Å high. The sheet is free-standing, with no atom held, and its unstrained r²SCAN+rVV10 lattice constant is 3.170 Å. The clean slab was relaxed in each semilocal method, also from one random shake, which found nothing lower by over 0.02 eV.", "method": {"r²SCAN+rVV10": "Plane-wave PAW in the DFT code, with a cutoff of 450 eV (the middle of a smooth one), 2 × 2 k-points centred on Γ, Gaussian smearing of 0.01 eV extrapolated to zero, and a dipole correction. Spin is collinear, with a free moment. Each site and saddle is converged to 0.03 eV/Å on DFT's own forces, and each saddle's DFT curvature along its path is negative or nearly zero, unless a doubt says otherwise. Forces had an SCF tolerance of 1e-6 eV an atom, which is looser than the default. Each energy had the default, and the program's search for lower electronic states.", "rev-vdW-DF2": "Converged in the same way at its own lattice constant (+0.1%), with a cutoff of 420 eV. Its points began at r²SCAN+rVV10's, and it had no search of its own for other sites or paths.", "PBEsol": "Converged in the same way at its own lattice constant (-0.8%), with a cutoff of 420 eV. Its points began at r²SCAN+rVV10's, and it had no search of its own for other sites or paths.", "HSE06+D3(BJ)": "Single points on r²SCAN+rVV10's structures, at 420 eV, with the search for lower electronic states. D3 has its published weights, under which its coefficients can jump along a path, so the barriers are HSE06's without it. Only each route's highest saddle was repeated.", "search": "The learned potential PET-MAD-S v1.6.0, corrected to this case's 25 r²SCAN+rVV10 points, proposed the structures. From 6 unlike places it found 2 sites and traced 2 paths between sites. Exchange with the surface's atoms isn't covered. Every energy here is DFT's, but which sites a saddle joins, and the stability of each point in other directions, rest on that corrected potential.", "left_out": "The energies have no zero-point or thermal part, and no spin–orbit coupling. The cell is neutral, and the surface has no defects but those named."}, "known_errors": ["Against 87 measured barriers on flat faces, mostly of metals, r²SCAN+rVV10's median error is 26% (0.08 eV), more often too high than too low, which misses our mark of 20%. Between cases that share an adatom or a substrate and differ by over 0.1 eV, it has the right order in 169 of 186 pairs, with a mean error of 47% of the mean difference. The measurements have errors too, and those of different laboratories sometimes differ severalfold. Only 9 of them aren't on metals (Ge(001), Si(001), TiO2(110), graphene), and there the median error is 31% (0.09 eV), or 26% in PBEsol.", "Against 26 measured adsorption energies of metal atoms, nearly all on metals, r²SCAN+rVV10's median error is 26% (0.53 eV; always guessing the measured median gives 15%), and it binds too strongly in 21. That misses our mark of 10%.", "A harder search from other starts, begun on another potential, was made for 10 random cases of this sort. It changed 1 of 8 barriers by over 0.03 eV (+0.03 eV), and 1 more had a value in only one of the searches. Rearranged structures are only met by chance, and it met one over 0.1 eV below the usual search's lowest in none of those cases. In one its lowest site was 0.4 eV (15%) higher.", "In 5 random cases on sheets, a wider cell changed barriers by a mean of 0.01 eV (2% of their mean size) and at most 0.02 eV, and adsorption energies by a mean of 0.03 eV (1% of their mean size) and at most 0.08 eV. In 1 case the larger cell gave no barrier."], "meanings": "An adsorption energy is from the clean slab and the free atom, and is negative where the atom binds. A barrier for hopping is the highest saddle on the lowest route that was found from the adatom's lowest site to a copy of it, less that site's energy. A structure counts as rearranged, and not as a site, if an atom of the slab has left its place, or if the adatom lies over 2 Å below where it would touch the slab from above (by covalent radii).", "energies_eV": {"barrier for hopping, in the easiest direction": {"r²SCAN+rVV10": 0.986, "rev-vdW-DF2": 1.049, "PBEsol": 1.24, "HSE06": 0.842}, "adsorption energy": {"r²SCAN+rVV10": -2.52, "rev-vdW-DF2": -2.875, "PBEsol": -3.459, "HSE06+D3(BJ)": -2.437}}, "agreement_between_methods": ["The barrier for hopping spans 0.398 eV among these 4 methods, or 39% of their mean size.", "The adsorption energy spans 1.022 eV among these 4 methods, or 36% of their mean size.", "They agree on the sign of each energy that more than one of them gives."], "rates_per_second": {"about": "At 25, 100, 250 and 400 °C, for crossing one copy of that saddle from the site that its barrier counts from, by transition-state theory with no tunnelling or recrossing. Every method takes r²SCAN+rVV10's prefactors, which treat the adatom alone, on a held slab, as a quantum harmonic oscillator. The prefactors haven't been checked against measurements, and an error of 0.1 eV in a barrier changes a rate 49-fold at 25 °C and 5.6-fold at 400 °C.", "hopping, in the easiest direction": {"prefactor": "2.5e13, 2.5e13, 2.4e13, 2.4e13 (from vibrations of 4.9, 4.9 and 5.5 THz at the site, and 1.2 and 4.8 THz across the saddle)", "r²SCAN+rVV10": "5.4e-4, 1.2e0, 7.7e3, 1.0e6", "rev-vdW-DF2": "4.7e-5, 1.7e-1, 1.9e3, 3.4e5", "PBEsol": "2.8e-8, 4.4e-4, 2.7e1, 1.3e4", "HSE06": "1.5e-1, 1.0e2, 1.9e5, 1.2e7", "fastest_over_slowest": "5.3e6, 2.4e5, 6.8e3, 9.5e2"}}, "routes_in_r²SCAN+rVV10": {"barrier for hopping, in the easiest direction": "Routes of this height span the whole plane. On the corrected potential one of them has 2 moves, of 1.9 and 1.8 Å, and advances by (1.6, 2.8) Å."}, "sites_and_saddles_in_r²SCAN+rVV10": {"lowest site": {"place": "the site above W", "nearest_neighbours_A": "3 S at 2.26, 1 W at 2.72", "height_over_the_clean_slab's_outermost_atom_A": 1.21, "most_displaced_atom_of_the_slab": "S, by 0.14 Å", "adatom's_Bader_charge_e": 0.38, "adatom's_Hirshfeld_moment_muB": 1.39, "cell's_moment_muB": 2.0, "highest_filled_and_lowest_empty_level_at_the_sampled_k_points_from_the_vacuum_eV": {"r²SCAN+rVV10": [-4.85, -4.12], "HSE06+D3(BJ)": [-5.03, -3.7]}, "atoms_around_the_adatom_A": "Ru 0.00 0.00 0.00; S -1.69 0.97 -1.14; S 0.00 -1.95 -1.14; S 1.69 0.97 -1.14; W 0.00 0.00 -2.72; S -3.18 -1.84 -1.21; S 3.18 -1.84 -1.21; S 0.00 3.67 -1.21"}, "saddle of the hop": {"energy_over_the_lowest_site_eV": 0.986, "place": "0.6 Å from a hexagon's centre", "nearest_neighbours_A": "1 S at 2.29, 1 S at 2.30", "height_over_the_clean_slab's_outermost_atom_A": 1.68, "most_displaced_atom_of_the_slab": "S, by 0.09 Å", "adatom's_Bader_charge_e": 0.34, "adatom's_Hirshfeld_moment_muB": 1.71, "cell's_moment_muB": 2.0, "highest_filled_and_lowest_empty_level_at_the_sampled_k_points_from_the_vacuum_eV": {"r²SCAN+rVV10": [-4.47, -3.54], "HSE06+D3(BJ)": [-4.85, -3.29]}, "adatom's_rough_share_of_the_motion_along_the_path": 0.96, "atoms_around_the_adatom_A": "Ru 0.00 0.00 0.00; S 1.50 -0.34 -1.70; S -1.51 -0.34 -1.70; S 0.00 2.35 -1.69; S 0.00 -3.09 -1.71; W 0.00 -1.30 -3.33; W 1.58 1.48 -3.28; W -1.59 1.48 -3.28"}, "other site 1": {"energy_over_the_lowest_site_eV": 0.976, "place": "a hexagon's centre", "nearest_neighbours_A": "1 S at 2.31, 2 S at 2.43", "height_over_the_clean_slab's_outermost_atom_A": 1.62, "most_displaced_atom_of_the_slab": "S, by 0.09 Å", "adatom's_Bader_charge_e": 0.35, "adatom's_Hirshfeld_moment_muB": 1.62, "cell's_moment_muB": 2.0, "highest_filled_and_lowest_empty_level_at_the_sampled_k_points_from_the_vacuum_eV": {"r²SCAN+rVV10": [-4.54, -3.59]}, "atoms_around_the_adatom_A": "Ru 0.00 0.00 0.00; S -1.42 -0.82 -1.64; S 1.61 -0.83 -1.63; S 0.09 1.80 -1.63; W 0.09 -1.79 -3.24; W -1.51 0.98 -3.24; W 1.69 0.97 -3.23; S 0.09 -3.59 -1.63; S -3.06 1.87 -1.63; S 3.24 1.87 -1.62"}}, "clean_surface": {"band_edges_on_a_Γ_centred_3x3_mesh_from_the_vacuum_eV": {"r²SCAN+rVV10": [-5.95, -3.98], "HSE06+D3(BJ)": [-6.12, -3.79]}, "the_same_at_the_k_points_of_the_adatom's_runs,_which_can_miss_the_edges": {"r²SCAN+rVV10": [-5.98, -3.7], "HSE06+D3(BJ)": [-6.19, -3.47]}}, "free_atom": {"moment_muB": {"r²SCAN+rVV10": 4.0, "rev-vdW-DF2": 4.0, "PBEsol": 4.0, "HSE06+D3(BJ)": 4.0}}, "run_times": ["r²SCAN+rVV10 scan of a sheet's lattice constant in the DFT code (3 atoms): 13 s on 8 vCPUs (AMD EPYC).", "r²SCAN+rVV10 relaxation of a clean slab (48 atoms): 66 s on 16 vCPUs (AMD EPYC).", "search for sites and paths on the learned potential PET-MAD-S v1.6.0 (49 atoms): 87 s on 8 vCPUs (AMD EPYC).", "r²SCAN+rVV10 single points that steer the search in the DFT code, 4 runs (49 atoms): 75 to 230 s each on 16 vCPUs (Intel Xeon 6975P-C, Intel Xeon Platinum 8488C).", "search for sites and paths on the learned potential PET-MAD-S v1.6.0, corrected to the DFT points so far, 3 runs (49 atoms): 91 to 431 s each on 8 vCPUs (AMD EPYC, Intel Xeon).", "r²SCAN+rVV10 points that settle a minimum, and its search for lower states, in the DFT code, 2 runs (49 atoms): 242 to 504 s each on 16 vCPUs (Intel Xeon).", "r²SCAN+rVV10 points that settle a saddle, and its search for lower states, in the DFT code (49 atoms): 1,257 s on 16 vCPUs (Intel Xeon).", "r²SCAN+rVV10 single point of a clean slab, with the search for lower states, in the DFT code (48 atoms): 67 s on 16 vCPUs (AMD EPYC).", "r²SCAN+rVV10 states of a free atom in the DFT code (1 atoms): 40 s on 8 vCPUs (AMD EPYC).", "r²SCAN+rVV10 single point of a clean slab, for its band edges, in the DFT code (48 atoms): 16 s on 32 vCPUs (Intel Xeon).", "r²SCAN+rVV10 single points for the adatom's vibrations in the DFT code, 2 runs (49 atoms): 233 to 433 s each on 16 vCPUs (Intel Xeon, Intel Xeon 6975P-C).", "rev-vdW-DF2 scan of a sheet's lattice constant in the DFT code (3 atoms): 23 s on 8 vCPUs (AMD EPYC).", "rev-vdW-DF2 relaxation of a clean slab, 2 runs (48 atoms): 11 to 73 s each on 16 vCPUs (AMD EPYC, Intel Xeon 6975P-C).", "rev-vdW-DF2 single point of a clean slab, with the search for lower states, in the DFT code (48 atoms): 62 s on 16 vCPUs (Intel Xeon).", "rev-vdW-DF2 states of a free atom in the DFT code (1 atoms): 24 s on 8 vCPUs (AMD EPYC).", "rev-vdW-DF2 points that settle a minimum, and its search for lower states, in the DFT code (49 atoms): 139 s on 16 vCPUs (Intel Xeon).", "rev-vdW-DF2 points that settle a saddle, and its search for lower states, in the DFT code (49 atoms): 182 s on 16 vCPUs (Intel Xeon 6975P-C).", "PBEsol scan of a sheet's lattice constant in the DFT code (3 atoms): 12 s on 8 vCPUs (AMD EPYC).", "PBEsol relaxation of a clean slab, 2 runs (48 atoms): 9 to 92 s each on 16 vCPUs (AMD EPYC, Intel Xeon).", "PBEsol single point of a clean slab, with the search for lower states, in the DFT code (48 atoms): 34 s on 16 vCPUs (AMD EPYC).", "PBEsol states of a free atom in the DFT code (1 atoms): 14 s on 8 vCPUs (AMD EPYC).", "PBEsol points that settle a minimum, and its search for lower states, in the DFT code (49 atoms): 135 s on 16 vCPUs (Intel Xeon 6975P-C).", "PBEsol points that settle a saddle, and its search for lower states, in the DFT code (49 atoms): 95 s on 16 vCPUs (AMD EPYC).", "HSE06+D3(BJ) single point of a clean slab, with the search for lower states, in the DFT code (48 atoms): 701 s on 32 vCPUs (AMD EPYC 9755).", "HSE06+D3(BJ) states of a free atom in the DFT code (1 atoms): 29 s on 8 vCPUs (AMD EPYC).", "HSE06+D3(BJ) single point of a clean slab, for its band edges, in the DFT code (48 atoms): 32 s on 32 vCPUs (Intel Xeon).", "HSE06+D3(BJ) single points, with the search for lower states, in the DFT code (49 atoms): 1,419 s on 32 vCPUs (Intel Xeon)."]}